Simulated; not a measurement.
{"formula": "MnZrTe4", "space_group": "P2/m", "property": "band gap", "method": {"name": "HSE06, without phonons or spin–orbit coupling", "program": "dft", "known_error": "In our tests HSE06 left no gap in two magnets that are measured to have one of about 1 eV or more."}, "notes": ["The calculation keeps the crystal's symmetry, so it could miss a gap that needs orbitals or charges to order, or atoms to pair.", "The remaining notes are on the crystal's structure and ground state.", "r²SCAN+rVV10 can give a metal moments that are too large, or that the real one lacks, and can choose the wrong order."], "values": {"band_gap_eV": 0.0}, "structure": {"cell": {"a": 6.513, "b": 3.956, "c": 6.749, "beta": 91.4}, "sites": [["Mn", "1a", 0, 0, 0], ["Zr", "1f", 0, 0.5, 0.5], ["Te", "2m", 0.2693, 0, 0.68], ["Te", "2n", 0.248, 0.5, 0.1547]], "relaxed_in": "r²SCAN+rVV10", "starting_structure": "a calculated one from the Alexandria database"}, "ground_state": {"method": "r²SCAN+rVV10", "program": "dft", "energy_above_hull_meV_per_atom": 70, "band_gap_eV": 0.0, "band_gap_with_spin_orbit_eV": 0.0, "magnetic_order": "ferromagnetic"}, "notes_on_the_results": {"notes": ["Neither spin has a gap at the Fermi level in HSE06."]}, "run_times": {"this_property": ["HSE06 single point with band energies, 2 runs (6 atoms, 105 k-points, bands at 9 k-points, spin-polarised): 41 to 44 s each on 16 vCPUs (AMD EPYC).", "PBEsol+U single point, 2 runs (6 atoms, 18 k-points, spin-polarised): 5 to 6 s each on 4 vCPUs.", "PBEsol+U search for the lowest filling of the orbitals (6 atoms, 18 k-points, spin-polarised, light settings): 4 s on 4 vCPUs (AMD EPYC).", "Together these used 24 vCPU-minutes."]}}